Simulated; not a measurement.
{"material": "amorphous Sn₀.₇Al₀.₃O₁.₈₅ on Si", "family": "amorphous insulators on silicon, germanium and other cubic channels", "design": {"channel": "Si", "host": "Sn", "guest": "Al", "share": 0.3, "nitrogen": 0}, "what": "one periodic stack of amorphous Sn₀.₇Al₀.₃O₁.₈₅ and Si(001), with two interfaces", "formula": "Al14Sn32O101Si88", "method": "A stack is periodic, with two abrupt interfaces on Si(001), and has no native oxide, interlayer, hydrogen or fixed charge. The insulator has just enough extra anions to take the electrons of the faces' cut bonds. The insulator was melted and quenched between the faces by the learned potential PET-MAD, with every mass set to 25 u, under restraints that keep the channel whole, its back bonds free of anions, the anions apart and the film unpolarised. Then r²SCAN relaxed it for up to about eight steps at one k-point, with the channel's inner planes held, and lined up the two sides by the potentials at their atoms. The insulator's edges are medians over 6 cells of the glass alone, which PET-MAD quenched and r²SCAN relaxed. They are from PBE0 with 1/ε∞ of exact exchange, in one snapshot of PET-MAD's zero-point and 300 K vibrations. The channel's edges are HSE06's at r²SCAN's lattice, with the valence edge raised as spin–orbit coupling raises r²SCAN's. The code is our DFT code, but for the channel's lattice and spin–orbit shift and the glass's ε∞, which are VASP's.", "check_against_measurements": {"summary": "This method failed its check, against internal photoemission from one group on 12 channels and photoemission from seven groups on silicon. Between channels, a change in the insulator's conduction edge over the channel's valence edge was 0.68 eV off (root mean square), where 0.5 was allowed and predicting no change gives 0.70. A change of insulator was 0.69 eV off for electrons, against 0.64, and 0.87 for holes, against 0.92. Without silica, both were about twice as far off as predicting no change. Against internal photoemission, the conduction edges of insulators other than silica lay 0.5 eV too low on silicon, on average, and 0.5 eV too high on germanium. Barriers for holes were 0.7 eV too high on average, and Al₂O₃'s and HfO₂'s on silicon 0.9 to 2.3 eV too high. Nine of the alloy channels weren't compared, SiGe among them. The channel's gap, which the barrier for electrons subtracts, is unchecked, as are the density, the permittivity and the bonds.", "properties": {}}, "caveats": ["The potential feels no long-range field, and it sets where the ions near the interface end up, and so the interface's dipole. Melting eight pairs again in r²SCAN moved their mean barriers by up to 0.7 eV, and the standard errors leave that out.", "A stack has a gap if r²SCAN gives it over 0.3 eV at its one k-point. The others are averaged in, and the mean is unsound if they are the majority.", "By our own rule, a cell is partly crystallised if its cations' strongest Bragg peak is over half a perfect crystal's. Glassy ones have 0.15 to 0.4 of it, and some lie between.", "The hybrid's gaps of these glasses can miss those of real films by about 2 eV either way. Silica's is 9.9 eV against a measured 8.9 (Afanas'ev and Stesmans, 2000)."], "this_stack": {"electron_barrier_ev": null, "hole_barrier_ev": null, "r2scan_gap_at_one_k_point_ev": 0.279}, "mean_of_all_stacks": {"electron_barrier_ev": null, "hole_barrier_ev": null, "percent_with_a_gap": 20.0}, "partly_crystallised": false, "strongest_bragg_peak_of_the_cations": 0.199, "mean_atom_of_the_channel_faces": {"bonds_to_insulator_anions": 2.25, "bonds_to_insulator_cations": 0.0, "bonds_along_the_face": 0.0, "share_with_under_four_bonds": 0.0}, "largest_force_left_ev_angstrom": 1.76, "quench_ps": 14.1, "structure_from_learned_potential": {"lattice_angstrom": [[10.88, 0.0, 0.0], [0.0, 10.88, 0.0], [0.0, 0.0, 31.995]], "sites_fractional": [["Si", 0.0343, 0.021, 0.4353], ["Si", 0.225, 0.2462, 0.4301], ["Si", 0.9717, 0.4794, 0.4279], ["Si", 0.2523, 0.8159, 0.4447], ["Si", 0.4866, 0.9646, 0.4191], ["Si", 0.7547, 0.2868, 0.4203], ["Si", 0.5267, 0.5355, 0.4329], ["Si", 0.7277, 0.7442, 0.4213], ["Si", 0.1185, 0.3774, 0.3845], ["Si", 0.3712, 0.1277, 0.3879], ["Si", 0.1297, 0.8913, 0.3867], ["Si", 0.3888, 0.606, 0.3824], ["Si", 0.6112, 0.3955, 0.382], ["Si", 0.8511, 0.1375, 0.3793], ["Si", 0.6185, 0.8652, 0.3741], ["Si", 0.8762, 0.629, 0.385], ["Si", 0.0013, 0.2486, 0.3406], ["Si", 0.2532, 0.0063, 0.3411], ["Si", 0.0047, 0.7551, 0.3436], ["Si", 0.2468, 0.4968, 0.3416], ["Si", 0.4965, 0.2505, 0.3427], ["Si", 0.7455, 0.9977, 0.3374], ["Si", 0.491, 0.7396, 0.3373], ["Si", 0.7524, 0.5058, 0.3403], ["Si", 0.125, 0.125, 0.2975], ["Si", 0.375, 0.375, 0.2975], ["Si", 0.125, 0.625, 0.2975], ["Si", 0.375, 0.875, 0.2975], ["Si", 0.625, 0.125, 0.2975], ["Si", 0.875, 0.375, 0.2975], ["Si", 0.625, 0.625, 0.2975], ["Si", 0.875, 0.875, 0.2975], ["Si", 0.0, 0.0, 0.255], ["Si", 0.25, 0.25, 0.255], ["Si", 0.0, 0.5, 0.255], ["Si", 0.25, 0.75, 0.255], ["Si", 0.5, 0.0, 0.255], ["Si", 0.75, 0.25, 0.255], ["Si", 0.5, 0.5, 0.255], ["Si", 0.75, 0.75, 0.255], ["Si", 0.125, 0.375, 0.2125], ["Si", 0.375, 0.125, 0.2125], ["Si", 0.125, 0.875, 0.2125], ["Si", 0.375, 0.625, 0.2125], ["Si", 0.625, 0.375, 0.2125], ["Si", 0.875, 0.125, 0.2125], ["Si", 0.625, 0.875, 0.2125], ["Si", 0.875, 0.625, 0.2125], ["Si", 0.0, 0.25, 0.17], ["Si", 0.25, 0.0, 0.17], ["Si", 0.0, 0.75, 0.17], ["Si", 0.25, 0.5, 0.17], ["Si", 0.5, 0.25, 0.17], ["Si", 0.75, 0.0, 0.17], ["Si", 0.5, 0.75, 0.17], ["Si", 0.75, 0.5, 0.17], ["Si", 0.125, 0.125, 0.1275], ["Si", 0.375, 0.375, 0.1275], ["Si", 0.125, 0.625, 0.1275], ["Si", 0.375, 0.875, 0.1275], ["Si", 0.625, 0.125, 0.1275], ["Si", 0.875, 0.375, 0.1275], ["Si", 0.625, 0.625, 0.1275], ["Si", 0.875, 0.875, 0.1275], ["Si", 0.0043, 0.9971, 0.081], ["Si", 0.2522, 0.2463, 0.0854], ["Si", 0.002, 0.4981, 0.0861], ["Si", 0.248, 0.7507, 0.0848], ["Si", 0.5042, 0.995, 0.0857], ["Si", 0.7578, 0.2447, 0.0825], ["Si", 0.5096, 0.494, 0.0841], ["Si", 0.7539, 0.7466, 0.0839], ["Si", 0.1235, 0.369, 0.0459], ["Si", 0.3816, 0.1248, 0.0442], ["Si", 0.131, 0.8721, 0.0366], ["Si", 0.372, 0.6153, 0.0467], ["Si", 0.6442, 0.3794, 0.0388], ["Si", 0.8773, 0.1141, 0.0361], ["Si", 0.6217, 0.8633, 0.043], ["Si", 0.8864, 0.6244, 0.0418], ["Si", 0.9496, 0.2347, 0.9772], ["Si", 0.288, 0.9809, 0.9991], ["Si", 0.0277, 0.7174, 0.9944], ["Si", 0.2312, 0.5024, 0.0039], ["Si", 0.5323, 0.2261, 0.0043], ["Si", 0.7214, 0.9966, 0.9941], ["Si", 0.4738, 0.7363, 0.9964], ["Si", 0.8047, 0.48, 0.9947], ["O", 0.2655, 0.4045, 0.8286], ["O", 0.7929, 0.5482, 0.7935], ["O", 0.8179, 0.913, 0.6862], ["Sn", 0.1098, 0.313, 0.5992], ["O", 0.4022, 0.692, 0.6868], ["Al", 0.7415, 0.9978, 0.4602], ["O", 0.9642, 0.6687, 0.7304], ["Sn", 0.4355, 0.5083, 0.7079], ["O", 0.9367, 0.8873, 0.7676], ["O", 0.9434, 0.3675, 0.5829], ["Sn", 0.9104, 0.5182, 0.6263], ["O", 0.482, 0.4489, 0.5675], ["Sn", 0.732, 0.0757, 0.7083], ["O", 0.2691, 0.3486, 0.5707], ["O", 0.2255, 0.7788, 0.9079], ["O", 0.3698, 0.9442, 0.6402], ["O", 0.3436, 0.5948, 0.7547], ["Al", 0.1343, 0.6128, 0.4919], ["O", 0.7347, 0.9487, 0.9468], ["O", 0.6452, 0.236, 0.7242], ["O", 0.2832, 0.1883, 0.8779], ["O", 0.1426, 0.6182, 0.9867], ["O", 0.6121, 0.6823, 0.984], ["O", 0.109, 0.5415, 0.8956], ["Sn", 0.933, 0.694, 0.7913], ["Sn", 0.8373, 0.2108, 0.8775], ["Al", 0.5265, 0.193, 0.9133], ["Al", 0.794, 0.3173, 0.5769], ["Sn", 0.6424, 0.5444, 0.5481], ["Al", 0.2856, 0.7292, 0.7267], ["O", 0.259, 0.0125, 0.9495], ["O", 0.2661, 0.6966, 0.614], ["Sn", 0.6413, 0.1957, 0.5163], ["Sn", 0.4391, 0.7714, 0.6312], ["O", 0.9759, 0.7325, 0.6453], ["O", 0.7398, 0.0289, 0.5142], ["O", 0.4928, 0.4747, 0.4773], ["Sn", 0.2622, 0.0035, 0.7463], ["Al", 0.8661, 0.4195, 0.8138], ["O", 0.2446, 0.8608, 0.4943], ["O", 0.7301, 0.422, 0.6132], ["O", 0.5352, 0.5041, 0.8057], ["O", 0.132, 0.1387, 0.7371], ["O", 0.7445, 0.3219, 0.8346], ["O", 0.3429, 0.1632, 0.624], ["O", 0.4865, 0.2661, 0.9593], ["Sn", 0.4749, 0.2143, 0.7513], ["O", 0.2075, 0.6746, 0.447], ["O", 0.3714, 0.8553, 0.7557], ["O", 0.0269, 0.526, 0.7982], ["Sn", 0.2833, 0.737, 0.5519], ["Sn", 0.4692, 0.9155, 0.8085], ["O", 0.0861, 0.7277, 0.5323], ["Al", 0.5873, 0.3839, 0.8418], ["Sn", 0.4143, 0.3359, 0.6126], ["Al", 0.2198, 0.5748, 0.646], ["O", 0.4064, 0.6893, 0.952], ["O", 0.1497, 0.9928, 0.8012], ["O", 0.0645, 0.9985, 0.6598], ["O", 0.4675, 0.2284, 0.5258], ["Al", 0.0999, 0.9001, 0.5228], ["O", 0.9183, 0.3792, 0.9892], ["Sn", 0.3651, 0.5975, 0.8165], ["Sn", 0.9891, 0.8346, 0.7012], ["O", 0.6503, 0.001, 0.7586], ["Al", 0.4602, 0.088, 0.6568], ["O", 0.7588, 0.7683, 0.7983], ["O", 0.6744, 0.1382, 0.893], ["O", 0.1007, 0.1387, 0.5822], ["O", 0.4914, 0.3177, 0.881], ["O", 0.875, 0.0769, 0.8302], ["Sn", 0.0591, 0.4862, 0.7277], ["Sn", 0.0914, 0.4102, 0.8484], ["O", 0.8972, 0.1181, 0.7389], ["O", 0.9123, 0.4633, 0.8664], ["O", 0.7875, 0.5398, 0.9478], ["O", 0.1987, 0.9055, 0.5696], ["O", 0.9946, 0.7501, 0.8487], ["O", 0.5786, 0.0082, 0.4555], ["Sn", 0.7009, 0.3529, 0.6735], ["O", 0.2675, 0.3218, 0.4711], ["Sn", 0.0054, 0.1585, 0.6874], ["Al", 0.3663, 0.284, 0.8466], ["O", 0.0313, 0.245, 0.877], ["O", 0.0771, 0.9822, 0.884], ["Sn", 0.0166, 0.1185, 0.7894], ["O", 0.5047, 0.7361, 0.8156], ["Sn", 0.9328, 0.7843, 0.5876], ["O", 0.346, 0.916, 0.8558], ["O", 0.8608, 0.1993, 0.9389], ["O", 0.7607, 0.1625, 0.575], ["Sn", 0.2098, 0.0289, 0.6159], ["Sn", 0.1484, 0.1257, 0.9111], ["Al", 0.8189, 0.0166, 0.5619], ["O", 0.6322, 0.6397, 0.4413], ["O", 0.171, 0.8542, 0.7182], ["O", 0.0212, 0.5187, 0.4734], ["O", 0.7824, 0.9016, 0.5988], ["O", 0.5607, 0.8133, 0.906], ["O", 0.2876, 0.4573, 0.9599], ["O", 0.8236, 0.1928, 0.6665], ["O", 0.9838, 0.3015, 0.8013], ["O", 0.397, 0.0946, 0.7082], ["O", 0.8849, 0.053, 0.4244], ["Sn", 0.2696, 0.6, 0.9206], ["Sn", 0.7745, 0.9479, 0.8001], ["O", 0.7149, 0.1939, 0.4582], ["O", 0.1089, 0.2778, 0.6598], ["Sn", 0.642, 0.6472, 0.9236], ["O", 0.0913, 0.2026, 0.9651], ["O", 0.3943, 0.8495, 0.4325], ["O", 0.8568, 0.6236, 0.5787], ["O", 0.7169, 0.3621, 0.5308], ["Al", 0.7025, 0.8849, 0.6463], ["O", 0.4041, 0.8818, 0.9872], ["O", 0.631, 0.954, 0.8416], ["O", 0.6078, 0.4958, 0.6937], ["O", 0.8625, 0.3784, 0.4369], ["O", 0.3466, 0.468, 0.6505], ["O", 0.6299, 0.1151, 0.9957], ["O", 0.2217, 0.717, 0.8127], ["O", 0.3792, 0.3485, 0.7281], ["O", 0.3923, 0.0768, 0.7876], ["O", 0.1803, 0.6167, 0.697], ["O", 0.4917, 0.2749, 0.8093], ["Sn", 0.9368, 0.6319, 0.8972], ["O", 0.5465, 0.2521, 0.6456], ["O", 0.0977, 0.499, 0.6207], ["O", 0.4555, 0.7623, 0.5677], ["O", 0.6109, 0.0146, 0.662], ["O", 0.4903, 0.0334, 0.9154], ["O", 0.6148, 0.7566, 0.6412], ["Sn", 0.3846, 0.8787, 0.9175], ["Al", 0.6377, 0.9684, 0.9011], ["Sn", 0.6581, 0.6368, 0.8262], ["O", 0.3891, 0.5775, 0.8765], ["O", 0.1129, 0.1478, 0.4404], ["O", 0.0242, 0.9563, 0.4792], ["O", 0.8698, 0.4483, 0.6811], ["O", 0.9704, 0.7343, 0.9481], ["O", 0.7775, 0.8407, 0.4554], ["Sn", 0.1621, 0.8541, 0.8499], ["O", 0.7721, 0.7069, 0.8824], ["Sn", 0.3699, 0.3939, 0.5169], ["O", 0.2653, 0.5644, 0.5218], ["O", 0.9621, 0.9356, 0.5542], ["O", 0.6326, 0.5217, 0.8764]]}, "structure_after_r2scan": {"lattice_angstrom": [[10.88, 0.0, 0.0], [0.0, 10.88, 0.0], [0.0, 0.0, 31.995]], "sites_fractional": [["Si", 0.0407, 0.0255, 0.4357], ["Si", 0.2276, 0.2531, 0.4273], ["Si", 0.9829, 0.4959, 0.4225], ["Si", 0.2681, 0.8296, 0.4333], ["Si", 0.5004, 0.991, 0.4168], ["Si", 0.7763, 0.296, 0.4229], ["Si", 0.535, 0.5373, 0.4315], ["Si", 0.7278, 0.7545, 0.4207], ["Si", 0.1201, 0.3806, 0.3815], ["Si", 0.3763, 0.1417, 0.3861], ["Si", 0.1282, 0.9014, 0.3832], ["Si", 0.3738, 0.6129, 0.3893], ["Si", 0.6247, 0.3944, 0.3849], ["Si", 0.8553, 0.1423, 0.3792], ["Si", 0.6186, 0.8731, 0.3732], ["Si", 0.8738, 0.6382, 0.3832], ["Si", 0.0027, 0.2488, 0.3396], ["Si", 0.2589, 0.0139, 0.34], ["Si", 0.006, 0.7583, 0.3421], ["Si", 0.2517, 0.4998, 0.3408], ["Si", 0.5045, 0.2583, 0.3421], ["Si", 0.7496, 0.0013, 0.3372], ["Si", 0.4876, 0.7403, 0.3396], ["Si", 0.7547, 0.5078, 0.34], ["Si", 0.125, 0.125, 0.2975], ["Si", 0.375, 0.375, 0.2975], ["Si", 0.125, 0.625, 0.2975], ["Si", 0.375, 0.875, 0.2975], ["Si", 0.625, 0.125, 0.2975], ["Si", 0.875, 0.375, 0.2975], ["Si", 0.625, 0.625, 0.2975], ["Si", 0.875, 0.875, 0.2975], ["Si", 0.0, 0.0, 0.255], ["Si", 0.25, 0.25, 0.255], ["Si", 0.0, 0.5, 0.255], ["Si", 0.25, 0.75, 0.255], ["Si", 0.5, 0.0, 0.255], ["Si", 0.75, 0.25, 0.255], ["Si", 0.5, 0.5, 0.255], ["Si", 0.75, 0.75, 0.255], ["Si", 0.125, 0.375, 0.2125], ["Si", 0.375, 0.125, 0.2125], ["Si", 0.125, 0.875, 0.2125], ["Si", 0.375, 0.625, 0.2125], ["Si", 0.625, 0.375, 0.2125], ["Si", 0.875, 0.125, 0.2125], ["Si", 0.625, 0.875, 0.2125], ["Si", 0.875, 0.625, 0.2125], ["Si", 0.0, 0.25, 0.17], ["Si", 0.25, 0.0, 0.17], ["Si", 0.0, 0.75, 0.17], ["Si", 0.25, 0.5, 0.17], ["Si", 0.5, 0.25, 0.17], ["Si", 0.75, 0.0, 0.17], ["Si", 0.5, 0.75, 0.17], ["Si", 0.75, 0.5, 0.17], ["Si", 0.125, 0.125, 0.1275], ["Si", 0.375, 0.375, 0.1275], ["Si", 0.125, 0.625, 0.1275], ["Si", 0.375, 0.875, 0.1275], ["Si", 0.625, 0.125, 0.1275], ["Si", 0.875, 0.375, 0.1275], ["Si", 0.625, 0.625, 0.1275], ["Si", 0.875, 0.875, 0.1275], ["Si", 0.0021, 0.0, 0.0823], ["Si", 0.2537, 0.2424, 0.0856], ["Si", 0.9977, 0.5031, 0.087], ["Si", 0.2479, 0.7498, 0.0852], ["Si", 0.5025, 0.9963, 0.0863], ["Si", 0.7558, 0.2464, 0.0831], ["Si", 0.5091, 0.494, 0.0844], ["Si", 0.7485, 0.7512, 0.0843], ["Si", 0.1339, 0.3822, 0.0499], ["Si", 0.3809, 0.1217, 0.0436], ["Si", 0.1283, 0.8743, 0.0391], ["Si", 0.3684, 0.6111, 0.0472], ["Si", 0.6428, 0.3819, 0.0391], ["Si", 0.8716, 0.1133, 0.0377], ["Si", 0.6123, 0.8626, 0.0426], ["Si", 0.8818, 0.63, 0.0432], ["Si", 0.944, 0.2381, 0.9816], ["Si", 0.2848, 0.9729, 0.0008], ["Si", 0.0267, 0.723, 0.9984], ["Si", 0.2268, 0.5061, 0.003], ["Si", 0.5287, 0.2306, 0.0056], ["Si", 0.7176, 0.0021, 0.9977], ["Si", 0.4721, 0.7287, 0.9976], ["Si", 0.8052, 0.4839, 0.9971], ["O", 0.2273, 0.3533, 0.8266], ["O", 0.796, 0.563, 0.8003], ["O", 0.7847, 0.9309, 0.6989], ["Sn", 0.0956, 0.3292, 0.5987], ["O", 0.398, 0.7226, 0.6874], ["Al", 0.756, 0.0077, 0.4619], ["O", 0.9731, 0.7058, 0.742], ["Sn", 0.4215, 0.5384, 0.706], ["O", 0.9261, 0.9507, 0.7722], ["O", 0.9314, 0.3939, 0.5822], ["Sn", 0.8958, 0.5346, 0.628], ["O", 0.4755, 0.4558, 0.565], ["Sn", 0.7109, 0.1017, 0.7156], ["O", 0.2552, 0.3719, 0.5684], ["O", 0.2417, 0.7781, 0.9066], ["O", 0.3833, 0.9669, 0.6347], ["O", 0.3436, 0.6277, 0.7552], ["Al", 0.1586, 0.6469, 0.4865], ["O", 0.7362, 0.9569, 0.9499], ["O", 0.6194, 0.2606, 0.7275], ["O", 0.3096, 0.1886, 0.8904], ["O", 0.1405, 0.6246, 0.9892], ["O", 0.6199, 0.695, 0.9884], ["O", 0.1033, 0.5484, 0.8993], ["Sn", 0.9398, 0.6926, 0.8017], ["Sn", 0.8206, 0.2236, 0.8835], ["Al", 0.4916, 0.204, 0.915], ["Al", 0.7829, 0.3401, 0.5762], ["Sn", 0.6222, 0.5571, 0.5389], ["Al", 0.2808, 0.7611, 0.7276], ["O", 0.2525, 0.0123, 0.9524], ["O", 0.2518, 0.7253, 0.6162], ["Sn", 0.6448, 0.2044, 0.5157], ["Sn", 0.4399, 0.7941, 0.6313], ["O", 0.9619, 0.754, 0.6601], ["O", 0.7394, 0.0319, 0.5164], ["O", 0.5053, 0.4857, 0.479], ["Sn", 0.2477, 0.0307, 0.7495], ["Al", 0.8423, 0.4221, 0.8204], ["O", 0.2173, 0.8338, 0.481], ["O", 0.7194, 0.4387, 0.614], ["O", 0.5393, 0.538, 0.8062], ["O", 0.1109, 0.1608, 0.7406], ["O", 0.7205, 0.3375, 0.8414], ["O", 0.3298, 0.1851, 0.622], ["O", 0.4754, 0.2779, 0.9624], ["Sn", 0.447, 0.2505, 0.7513], ["O", 0.2766, 0.6788, 0.4249], ["O", 0.369, 0.8874, 0.7575], ["O", 0.0472, 0.5412, 0.8026], ["Sn", 0.279, 0.7419, 0.5544], ["Sn", 0.4709, 0.9511, 0.808], ["O", 0.0968, 0.7264, 0.5326], ["Al", 0.5661, 0.411, 0.8441], ["Sn", 0.3986, 0.3563, 0.6122], ["Al", 0.2061, 0.5991, 0.6465], ["O", 0.4327, 0.6586, 0.9501], ["O", 0.1423, 0.0186, 0.8058], ["O", 0.0091, 0.0147, 0.6715], ["O", 0.4693, 0.2358, 0.52], ["Al", 0.0893, 0.8938, 0.5215], ["O", 0.922, 0.3849, 0.9938], ["Sn", 0.3728, 0.6413, 0.8153], ["Sn", 0.9706, 0.8725, 0.7109], ["O", 0.6306, 0.0196, 0.7679], ["Al", 0.4442, 0.112, 0.6573], ["O", 0.7723, 0.7872, 0.8037], ["O", 0.6567, 0.1548, 0.8985], ["O", 0.0819, 0.158, 0.5797], ["O", 0.4799, 0.3315, 0.8816], ["O", 0.8644, 0.0949, 0.8378], ["Sn", 0.0612, 0.516, 0.7316], ["Sn", 0.0794, 0.4155, 0.8518], ["O", 0.8684, 0.1699, 0.7441], ["O", 0.9034, 0.4748, 0.8698], ["O", 0.7883, 0.5433, 0.9495], ["O", 0.2179, 0.9243, 0.5558], ["O", 0.997, 0.7613, 0.8561], ["O", 0.597, 0.0371, 0.4514], ["Sn", 0.6855, 0.3715, 0.6738], ["O", 0.271, 0.3358, 0.4668], ["Sn", 0.98, 0.1862, 0.691], ["Al", 0.355, 0.2847, 0.8478], ["O", 0.025, 0.2552, 0.884], ["O", 0.0803, 0.9925, 0.8897], ["Sn", 0.9964, 0.1324, 0.7914], ["O", 0.5096, 0.7694, 0.819], ["Sn", 0.9284, 0.8212, 0.6048], ["O", 0.3468, 0.9385, 0.8564], ["O", 0.85, 0.2118, 0.9438], ["O", 0.7599, 0.1829, 0.5722], ["Sn", 0.1988, 0.0354, 0.6104], ["Sn", 0.1496, 0.1396, 0.9156], ["Al", 0.8224, 0.0336, 0.5639], ["O", 0.6329, 0.6498, 0.4408], ["O", 0.1633, 0.8806, 0.722], ["O", 0.0519, 0.5619, 0.461], ["O", 0.7859, 0.9455, 0.6091], ["O", 0.5566, 0.8262, 0.91], ["O", 0.275, 0.4565, 0.9587], ["O", 0.7973, 0.2136, 0.6693], ["O", 0.9597, 0.3146, 0.8078], ["O", 0.3744, 0.1239, 0.7091], ["O", 0.8934, 0.0563, 0.4231], ["Sn", 0.2761, 0.5982, 0.919], ["Sn", 0.7658, 0.9675, 0.8066], ["O", 0.7479, 0.2065, 0.4631], ["O", 0.086, 0.295, 0.6596], ["Sn", 0.6334, 0.6589, 0.9281], ["O", 0.0861, 0.2059, 0.9701], ["O", 0.4049, 0.8859, 0.4348], ["O", 0.8568, 0.6636, 0.5872], ["O", 0.7065, 0.3794, 0.5295], ["Al", 0.6898, 0.9175, 0.6533], ["O", 0.3866, 0.8603, 0.9847], ["O", 0.6265, 0.9697, 0.8481], ["O", 0.5941, 0.5148, 0.695], ["O", 0.8816, 0.3933, 0.4388], ["O", 0.3398, 0.499, 0.6477], ["O", 0.6265, 0.121, 0.9969], ["O", 0.2202, 0.7478, 0.8123], ["O", 0.3525, 0.3835, 0.7266], ["O", 0.3777, 0.1109, 0.7909], ["O", 0.1818, 0.6368, 0.6991], ["O", 0.4735, 0.3133, 0.8084], ["Sn", 0.9325, 0.6363, 0.9044], ["O", 0.5298, 0.2771, 0.6473], ["O", 0.0856, 0.5179, 0.6233], ["O", 0.453, 0.7531, 0.5696], ["O", 0.5937, 0.0426, 0.6688], ["O", 0.4863, 0.0422, 0.9241], ["O", 0.6152, 0.7849, 0.6416], ["Sn", 0.3824, 0.8948, 0.9177], ["Al", 0.6335, 0.9859, 0.9074], ["Sn", 0.6605, 0.662, 0.8312], ["O", 0.35, 0.5471, 0.8663], ["O", 0.1238, 0.1489, 0.4406], ["O", 0.0179, 0.9683, 0.4805], ["O", 0.8526, 0.4668, 0.6829], ["O", 0.9693, 0.7465, 0.9523], ["O", 0.7805, 0.849, 0.455], ["Sn", 0.1612, 0.8756, 0.8518], ["O", 0.7693, 0.7139, 0.8868], ["Sn", 0.368, 0.4002, 0.5145], ["O", 0.285, 0.5846, 0.5139], ["O", 0.9574, 0.9345, 0.5563], ["O", 0.6069, 0.5467, 0.8795]]}, "definitions": "The barrier for holes is the channel's valence edge less the insulator's, and that for electrons is the insulator's conduction edge less the channel's. By our own rule, the glass's valence edge passes over one filled level for every 20 anions, which in oxides usually puts it 0.2 to 0.7 eV under the highest, and with nitrogen can put it further. Its conduction edge passes over up to as many empty levels that are spread over fewer than ten atoms.", "notes_on_the_results": {"why_null": "Most of this design's stacks have no gap, so charge can cross their interfaces and pin the line-up. The mean barriers are left null, as are those of each stack with no gap."}, "run_times": ["r²SCAN and HSE06 on the channel's crystal in our DFT code (8 atoms): 26 s on 16 vCPUs (Intel Xeon).", "melt, quench and vibrations of the glass with PET-MAD, 6 runs (114 atoms): 1,437 to 2,734 s each on 4 vCPUs (AMD EPYC, Intel Xeon).", "r²SCAN relaxation of the glass in our DFT code, 6 runs (114 atoms): 235 to 470 s each on 16 vCPUs (AMD EPYC, Intel Xeon).", "levels of the glass in our DFT code, once with HSE06 and twice with dielectric-dependent PBE0, 6 runs (114 atoms): 297 to 503 s each on 16 vCPUs (AMD EPYC, Intel Xeon).", "melt and quench of the insulator on the channel with PET-MAD, 10 runs (235 atoms): 622 to 3,189 s each on 16 vCPUs (AMD EPYC, Intel Xeon).", "r²SCAN relaxation of the stack in our DFT code, 10 runs (235 atoms): 167 to 335 s each on 16 vCPUs (AMD EPYC, Intel Xeon)."]}